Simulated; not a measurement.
{"formula": "Cs5PmO4", "space_group": "Pmmn", "property": "effective masses", "method": {"name": "r²SCAN+rVV10 without spin–orbit coupling or phonons, as the bare bands' conductivity masses, averaged over each edge's carriers at 300 K", "program": "Our DFT code and BoltzTraP2 26.3.1", "known_error": "We have no test with 4f electrons in the core, and in our tests against HSE06 with spin–orbit coupling, r²SCAN's mean masses were 8% off for the electrons of 12 semiconductors and 13% off for the holes of nine, which were mostly too light."}, "notes": ["A carrier's mass is the harmonic mean over directions.", "The distance to the next band is the least at one k-point, among the states within 0.1 eV of the edge.", "Real 4f levels, which are left out, can lie within the gap, and then take the place of a band edge.", "The remaining notes are on the crystal's structure and ground state.", "Pm is calculated as trivalent, with its 4f electrons held in the core, so their moment and levels are left out. Its PAW file is pslibrary's, regenerated with an added f projector that was set by agreement with VASP.", "The gap in r²SCAN+rVV10 is typically 20 to 30% too narrow, by our tests."], "structure": {"origin_choice": 2, "cell": {"a": 8.492, "b": 9.791, "c": 6.918}, "sites": [["Cs", "2a", 0.25, 0.25, 0.1607], ["Cs", "8g", 0.0128, 0.5634, 0.2584], ["Pm", "2b", 0.25, 0.75, 0.7814], ["O", "4e", 0.25, 0.5574, 0.9588], ["O", "4f", 0.5264, 0.25, 0.3894]], "relaxed_in": "r²SCAN+rVV10", "starting_structure": "a calculated one from the Alexandria database"}, "values": {"electron_mass_mₑ": 0.51, "electron_masses_by_direction_mₑ": {"along a": 0.43, "along b": 0.55, "along c": 0.58}, "electron_density_of_states_mass_mₑ": 0.5, "effective_density_of_conduction_states_at_300_K_per_cm3": 8.9e+18, "conduction_bottom_at": "Γ", "distance_to_the_next_conduction_band_eV": 0.73, "hole_mass_mₑ": 2.6, "hole_masses_by_direction_mₑ": {"along a": 1.8, "along c": 3.3, "along b": 3.5}, "hole_density_of_states_mass_mₑ": 2.6, "effective_density_of_valence_states_at_300_K_per_cm3": 1e+20, "valence_top_at": "Γ", "distance_to_the_next_valence_band_eV": 0.07}, "ground_state": {"method": "r²SCAN+rVV10", "program": "our DFT code", "energy_above_hull_meV_per_atom": 42, "magnetic_order_without_4f_moments": "none"}, "notes_on_the_results": {"notes": ["The remaining notes are on the crystal's structure and ground state.", "Another structure of this formula, one built by analogy with a form of Cs₅YO₄, in space group P2_1/c, lies 20 meV per atom below the crystal."]}, "run_times": {"this_property": ["Our DFT code, r²SCAN+rVV10 single point with band energies, 6 runs (20 atoms, 24 k-points): from 6 s (bands at 26 k-points) to 25 s (bands at 320 k-points) on 16 vCPUs (AMD EPYC), summing to 90 s.", "BoltzTraP2, band interpolation and Boltzmann transport (20 atoms, 9 bands, 347 irreducible k-points): 9 s on 4 vCPUs (AMD EPYC).", "Together these used 25 vCPU-minutes."]}}